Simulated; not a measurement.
{"formula": "Ba3SbBO3", "space_group": "P6_3/mmc", "property": "lattice thermal conductivity", "of": {"temperature_K": 600}, "method": {"name": "the phonons' Boltzmann equation with three-phonon, four-phonon and isotope scattering, and wave-like tunnelling between branches, on forces from r²SCAN+rVV10", "program": "The DFT code, phono3py 4.13 and FourPhonon 1.3, with our own scripts for the force constants", "known_error": "In our test of r²SCAN near 300 K on 7 crystals with such strongly damped phonons, it was typically a factor of 1.4 from the measured value, and mostly too low."}, "notes": ["The crystal is taken as perfectly ordered, and any mixing of its elements on one kind of site, as in a solid solution, would usually lower the conductivity, and greatly if their masses differ widely.", "The conductivity is a mean over directions, for the perfect lattice as it is at 0 K, whether or not that survives to this temperature.", "The force constants were fitted to the forces in 54 randomly displaced supercells, with Born charges found by perturbation theory with r²SCAN.", "The strongest bonds set the cubic forces' share, which says little of a loosely held atom.", "The carriers' medians are weighted by the heat that each mode carries, and that of the free path needn't be the product of the other two. These medians follow whichever modes still carry the heat, so more scattering can raise them.", "Branches are counted from the lowest at each wavevector.", "The phonons' mesh has 605 wavevectors, and a listed mode's share of the heat is that of all its equivalent wavevectors together. The modes nearest Γ also stand for the longer waves that the mesh misses, so their shares, and those of the lowest frequencies, depend on the mesh.", "Tunnelling between branches is in the conductivity, and is left out of the shares of the heat and of the medians.", "An element's sites are numbered in the order in which the structure lists them.", "Wavevectors q are in the reciprocal axes of the conventional cell.", "The values leave out spin–orbit coupling.", "The remaining notes are on the crystal's structure and ground state.", "The gap in r²SCAN+rVV10 is typically 20 to 30% too narrow, by our tests."], "caution": "Some of these results are doubtful; see the notes after them.", "structure": {"cell": {"a": 5.571, "c": 14.535}, "sites": [["Ba", "2b", 0, 0, 0.25], ["Ba", "4f", "1/3", "2/3", 0.6094], ["Sb", "2a", 0, 0, 0], ["B", "2c", "1/3", "2/3", 0.25], ["O", "6h", 0.4774, 0.9548, 0.25]], "relaxed_in": "r²SCAN+rVV10", "starting_structure": "a calculated one, made by putting other elements into a structure from the Materials Project or the Crystallography Open Database and relaxing it with the learned potential PET-OMat"}, "values": {"conductivity_W_per_m_K": 1.1, "conductivity_by_axis_W_per_m_K": {"a": 1.1, "b": 1.1, "c": 0.96}, "isotopically_pure_conductivity_W_per_m_K": 1.1, "conductivity_in_100_nm_grains_W_per_m_K": 0.91, "conductivity_by_axis_within_one_100_nm_grain_W_per_m_K": {"a": 0.96, "b": 0.96, "c": 0.81}, "frequency_below_which_heat_is_carried_in_100_nm_grains_cm-1": {"50%": 48, "90%": 132}, "percent_of_heat_by_the_lowest_three_branches_in_100_nm_grains": 44, "lattice_thermal_diffusivity_mm2_per_s": 0.69, "isochoric_heat_capacity_MJ_per_m3_K": 1.56, "heat_carriers": {"median_free_path_nm": 12, "median_speed_km_per_s": 2.1, "median_lifetime_ps": 5.3, "percent_of_heat_capacity_that_carries_half_the_heat": 0.88}, "frequency_below_which_heat_is_carried_cm-1": {"50%": 42, "90%": 115}, "percent_of_heat_by_frequency_cm-1": {"0 to 25": 21, "25 to 50": 39, "50 to 75": 18, "75 to 100": 9, "100 to 125": 4, "125 to 150": 1, "150 to 175": 0, "175 to 200": 0, "200 to 225": 3, "over 225": 4}, "percent_of_heat_by_branch": {"1": 18, "2": 16, "3": 17, "4": 7, "5": 10, "6": 4, "7 to 48": 28}, "modes_that_carry_the_most_heat": [{"branch": 3, "at": "q = (1/11, 0, 1/5)", "equivalent_wavevectors": 12, "frequency_cm-1": 32, "speed_km_per_s": 4.0, "lifetime_ps": 9.6, "percent_of_heat": 5.7}, {"branch": 3, "at": "q = (1/11, 0, 0)", "equivalent_wavevectors": 6, "frequency_cm-1": 28, "speed_km_per_s": 4.2, "lifetime_ps": 12, "percent_of_heat": 4.9}, {"branch": 2, "at": "q = (1/11, 0, 1/5)", "equivalent_wavevectors": 12, "frequency_cm-1": 19, "speed_km_per_s": 2.4, "lifetime_ps": 18, "percent_of_heat": 3.8}, {"branch": 1, "at": "q = (1/11, 0, 0)", "equivalent_wavevectors": 6, "frequency_cm-1": 14, "speed_km_per_s": 2.2, "lifetime_ps": 32, "percent_of_heat": 3.6}, {"branch": 1, "at": "q = (1/11, 0, 1/5)", "equivalent_wavevectors": 12, "frequency_cm-1": 18, "speed_km_per_s": 2.2, "lifetime_ps": 19, "percent_of_heat": 3.4}, {"branch": 2, "at": "q = (1/11, 0, 0)", "equivalent_wavevectors": 6, "frequency_cm-1": 16, "speed_km_per_s": 2.4, "lifetime_ps": 24, "percent_of_heat": 3.3}, {"branch": 5, "at": "q = (1/11, 0, 2/5)", "equivalent_wavevectors": 12, "frequency_cm-1": 42, "speed_km_per_s": 3.6, "lifetime_ps": 6.5, "percent_of_heat": 2.5}, {"branch": 3, "at": "q = (0, 0, 1/5)", "equivalent_wavevectors": 2, "frequency_cm-1": 17, "speed_km_per_s": 3.6, "lifetime_ps": 31, "percent_of_heat": 2.2}], "heat_capacity_weighted_anharmonic_linewidth_percent_of_frequency": 6.9, "that_linewidth_without_four_phonon_scattering_percent": 4.0, "cubic_forces_at_classical_thermal_displacements_percent_of_harmonic": 23, "four_phonon_percent_of_heat_carrying_phonons_scattering": 15, "tunnelling_percent_of_conductivity": 17}, "ground_state": {"method": "r²SCAN+rVV10", "program": "dft", "energy_above_hull_meV_per_atom": 0, "magnetic_order": "none"}, "notes_on_the_results": {"notes": ["The conductivity would be 34% higher without four-phonon scattering, and unchanged in the relaxation-time approximation. The rise without four-phonon scattering is more than those collisions' share suggests, partly since it rests on modes with little other scattering, which are sampled coarsely.", "Our own correction for the longest sound waves, which phono3py's mesh samples poorly, gives 10% of the conductivity.", "The grains' walls are taken to scatter every phonon. The conductivity in grains includes 0.18 W/(m K) of tunnelling, which was calculated again with the walls' scattering added to the modes' widths. The values by axis within one grain include tunnelling.", "Tunnelling isn't calculated again for the mean values without four-phonon scattering and with one isotope of each element, but is held at 0.18 W/(m K).", "By the fitted force constants, the lowest optical mode at Γ is 48 cm⁻¹, moving the atoms mostly perpendicular to c, with 86% of its kinetic energy on Ba (43% on Ba2 and 42% on Ba1) and 12% on O; and the lowest mode of the waves that double the cell, at A, is 26 cm⁻¹, moving the atoms mostly perpendicular to c, with 70% of its kinetic energy on Ba (47% on Ba2 and 24% on Ba1) and 20% on Sb. Under 40 cm⁻¹ the fit can be off by tens of cm⁻¹, and can hide a weak instability. A mode can be low because its atoms are heavy, so these shares needn't show which atom is held most loosely.", "At 600 K its phonons are strongly damped. Heat then also shifts their frequencies, which is left out, and can change the value by a third or more.", "A separate calculation of its harmonic spectrum, by frozen waves, found no imaginary mode at its own wavevectors."]}, "run_times": {"this_property": ["Drawing of randomly displaced supercells: 1 s on 4 vCPUs (AMD EPYC).", "r²SCAN+rVV10 single point, 30 runs: from 14 s (48 atoms, 4 k-points) to 2.2 min (80 atoms, 4 k-points) on 4 vCPUs, summing to 23 min.", "r²SCAN+rVV10 single point, 25 runs: from 9 s (48 atoms, 4 k-points) to 40 s (80 atoms, 12 k-points) on 16 vCPUs (AMD EPYC), summing to 7.0 min.", "r²SCAN+rVV10 single point, 3 runs (80 atoms): from 3 s (4 k-points) to 4 s (12 k-points) on one H100 GPU, summing to 10 s.", "r²SCAN DFPT permittivity and Born charges with their ground state (16 atoms, 50 k-points, further k-points of its own for the field's response): 1.9 min on 4 vCPUs (Intel Xeon 6975P-C).", "phono3py and FourPhonon, phonon Boltzmann transport with three-phonon scattering and randomly sampled four-phonon processes, after a fit of force constants to given forces (16 atoms, 605 three-phonon q-points): 3.5 min on 16 vCPUs (AMD EPYC).", "Together these used 4.5 vCPU-hours and 10 s of an H100."]}}